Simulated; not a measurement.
{"material": "LaPb₃ on GaP(110)", "family": "metallic compounds on III–V and II–VI semiconductors", "design": {"semiconductor": "GaP", "face": "(110)", "contact": "LaPb3"}, "name": "LaPb₃ on GaP(110)", "semiconductor": "GaP", "semiconductor_face": "(110)", "contact": "LaPb3", "contact_structure": "relaxed from COD 1538830", "contact_space_group": "Pm-3m", "spin": "none, so any magnetic order is left out", "terminating_element": null, "segregated_element": null, "method": "Periodic cells of alternating semiconductor and contact, each with two interfaces and its own orientation of the contact, which takes the strain. The learned potential PET-MAD chose each cell's endings and arrangement. Our DFT code then relaxed all but the semiconductor's middle in r²SCAN (PAW, 480 eV). A barrier joins r²SCAN's Fermi level to the bulk's HSE06 band edges through the electrostatic potential in that middle, with spin–orbit coupling in the valence edge. It and the interface energy are means of the cell's two interfaces. The interface energy is against the bulk semiconductor and the strained contact, whose strain energy is the learned potential's, at the chemical potentials given, which are in the middle of any range that is left free, and against the pure element for any added atoms. That with no reservoir has each cell at the potentials that favour it least, of those that the two crystals allow. A relaxation has settled once its forces are under 0.12 eV/Å and the next step promises under 0.03 eV, or once they are under 0.35 eV/Å and two steps have gained under 0.03 eV.", "check_against_measurements": {"summary": "This method failed its comparison with measurements on such contacts. Against 47 published barriers of cleanly laid contacts on III–V crystals, nearly all pure metals and two on an antimony-covered face, it was 0.30 eV off (root mean square), and 0.19 eV too low on average. The difference between two contacts on one crystal was 0.22 eV off, which is worse than the 0.17 eV of predicting none, though the difference between two semiconductors under one metal did beat that. These compounds, the ordered alloys and interface energies are unchecked. So these values are this method's, and aren't known to be a real contact's.", "properties": {}}, "notes": ["every interface is clean and at 0 K; the search lets the outer 3 to 4 Å of each crystal mix, which for a reactive metal can take up most or all of the contact, as that may be only 11 Å thick", "the search is short and can miss the lowest arrangement, and the barriers have no image lowering or band bending", "the k-mesh is shifted to leave out the zone's centre, so states at a band's very edge aren't sampled; a negative barrier means that the Fermi level lies in the band, and its size is rough", "VASP supplied the band edges' small steps from the k-mesh to the true extrema, and the spin–orbit shift"], "caution": "Some of these results are doubtful; see the notes after them.", "electron_barrier_eV": 1.12, "hole_barrier_eV": 1.11, "hse06_band_gap_eV": 2.23, "interface_energy_J_per_m2": 0.26, "interface_energy_with_no_reservoir_J_per_m2": 1.14, "values_are": "means over the cells", "cells_without_a_result": 0, "barrier_standard_error_eV": 0.14, "barrier_standard_error_is": "from the 0.14 eV by which such a contact's cells usually scatter", "chemical_potentials_against_the_elements_eV": {"Ga": -0.53, "P": -0.53, "La": -1.1, "Pb": -0.37}, "cells": [{"contact_face": "(110)", "contact_strains_percent": [-4.6, -4.6], "area_angstrom2": 63.0, "formula": "Ga42La12P44Pb20", "electron_barrier_eV": 1.12, "hole_barrier_eV": 1.11, "interface_energy_J_per_m2": 0.26, "rough_electron_barriers_at_the_semiconductors_upper_and_lower_faces_from_the_field_in_its_middle_eV": [1.21, 1.03], "k_mesh": [4, 4, 1], "largest_force_eV_per_angstrom": 0.104, "relaxation_settled": true, "thickest_mixed_layer_angstrom": 2.4, "contact_atoms": 32, "contact_atoms_over_3.6_angstrom_from_the_semiconductors": 18, "structure_from_the_learned_potential": {"lattice_angstrom": [[3.854, 5.45, 0.0], [-7.707, 5.45, 0.0], [3.87, -2.506, 43.538]], "species": ["Pb", "Pb", "Pb", "Pb", "La", "Pb", "P", "La", "La", "Pb", "P", "Ga", "La", "Ga", "P", "Ga", "P", "Ga", "P", "P", "P", "Ga", "P", "Ga", "Ga", "Ga", "Ga", "Ga", "P", "P", "P", "Ga", "P", "Ga", "P", "Ga", "P", "Ga", "P", "Ga", "P", "Ga", "P", "Ga", "P", "Ga", "P", "Ga", "P", "Ga", "P", "Ga", "P", "Ga", "P", "Ga", "P", "Ga", "P", "Ga", "P", "Ga", "P", "Ga", "P", "Ga", "P", "Ga", "P", "Ga", "P", "Ga", "P", "P", "P", "P", "Ga", "Ga", "Ga", "Ga", "Ga", "Ga", "P", "P", "P", "P", "P", "Ga", "P", "Ga", "Ga", "Ga", "P", "P", "P", "La", "La", "La", "Ga", "Pb", "La", "Pb", "Pb", "Pb", "Pb", "Pb", "La", "La", "Pb", "Pb", "Pb", "Pb", "Pb", "Pb", "La", "La", "Pb", "Pb"], "cartesian_positions_angstrom": [[-0.274, 3.807, -17.868], [-2.483, 9.601, -17.564], [1.822, 6.436, -17.695], [-4.602, 6.924, -17.3], [-1.237, 6.682, -16.3], [-3.28, 4.037, -16.163], [1.176, 5.529, -14.997], [-4.241, 9.291, -14.523], [-0.585, 3.057, -14.319], [-5.973, 6.362, -14.23], [-2.199, 7.323, -13.671], [-3.538, 5.376, -13.649], [0.239, 6.539, -12.555], [-5.716, 8.034, -11.752], [-4.002, 9.724, -11.626], [-2.072, 8.469, -11.588], [-3.753, 4.127, -11.611], [-1.714, 2.779, -11.42], [0.138, 4.021, -11.398], [-1.905, 6.866, -9.734], [-5.766, 6.793, -9.71], [-3.83, 5.472, -9.658], [1.918, 6.825, -9.543], [-3.862, 10.909, -9.616], [0.001, 5.436, -9.493], [-5.759, 8.147, -7.753], [-1.905, 8.183, -7.736], [-1.95, 2.748, -7.635], [-3.846, 4.116, -7.723], [-3.844, 9.522, -7.718], [0.004, 4.059, -7.639], [-3.852, 5.462, -5.773], [-1.921, 6.823, -5.803], [-7.697, 5.437, -5.782], [-5.78, 6.812, -5.798], [-0.0, 5.464, -5.744], [-1.921, 1.347, -5.76], [-1.927, 8.175, -3.854], [-3.854, 4.088, -3.854], [-5.781, 8.175, -3.854], [-3.854, 9.538, -3.854], [-1.927, 2.725, -3.854], [0.0, 4.088, -3.854], [-3.854, 5.45, -1.927], [-1.927, 6.812, -1.927], [-7.708, 5.45, -1.927], [-5.781, 6.812, -1.927], [0.0, 5.45, -1.927], [-1.927, 1.362, -1.927], [-1.927, 8.175, 0.0], [-3.854, 4.088, 0.0], [-5.781, 8.175, 0.0], [-3.854, 9.538, 0.0], [-1.927, 2.725, 0.0], [0.0, 4.088, 0.0], [-3.854, 5.45, 1.927], [-1.927, 6.812, 1.927], [-7.708, 5.45, 1.927], [-5.781, 6.812, 1.927], [0.0, 5.45, 1.927], [-1.927, 1.362, 1.927], [-1.927, 8.175, 3.854], [-3.854, 4.088, 3.854], [-5.781, 8.175, 3.854], [-3.854, 9.538, 3.854], [-1.927, 2.725, 3.854], [0.0, 4.088, 3.854], [-3.856, 5.448, 5.772], [-1.937, 6.812, 5.781], [-7.713, 5.454, 5.784], [-5.782, 6.811, 5.784], [-0.004, 5.458, 5.766], [-1.929, 1.365, 5.793], [-3.859, 4.059, 7.671], [-0.004, 4.096, 7.678], [-3.867, 9.537, 7.718], [-1.945, 8.174, 7.712], [-5.796, 8.176, 7.711], [-1.916, 2.717, 7.74], [-3.875, 5.412, 9.581], [-0.007, 5.484, 9.576], [-3.86, 10.911, 9.64], [-1.971, 6.793, 9.625], [-5.776, 6.794, 9.634], [1.929, 6.82, 9.7], [-0.002, 4.158, 11.466], [-3.895, 4.081, 11.493], [-5.842, 8.232, 11.496], [-3.852, 9.555, 11.628], [-1.888, 8.066, 11.61], [-1.916, 2.813, 11.608], [3.697, 5.696, 13.489], [-1.915, 6.618, 13.549], [-6.01, 7.092, 13.614], [-1.932, 1.83, 13.837], [-4.191, 4.666, 14.221], [0.261, 4.772, 14.228], [-3.809, 8.391, 14.602], [-2.231, 3.146, 15.976], [-1.001, 7.133, 16.303], [0.365, 1.332, 16.35], [2.193, 4.131, 17.03], [-4.059, 6.691, 17.738], [-2.277, 9.524, 17.886], [-0.652, 4.268, 18.229], [1.482, 6.927, 18.499], [-1.55, 6.958, 20.184], [2.594, 4.074, 20.295], [-3.518, 4.256, 20.118], [0.652, 1.381, 20.089], [1.53, 6.872, 21.936], [-2.364, 9.655, 22.207], [-0.405, 4.128, 21.848], [-4.31, 6.901, 22.248], [-3.193, 4.104, 23.788], [0.419, 1.558, 23.992], [-1.259, 6.808, 23.875], [2.352, 4.27, 23.93]]}, "structure_relaxed_in_r2scan": {"lattice_angstrom": [[3.854, 5.45, 0.0], [-7.707, 5.45, 0.0], [3.946, -2.492, 43.716]], "species": ["Pb", "Pb", "Pb", "Pb", "La", "Pb", "P", "La", "La", "Pb", "P", "Ga", "La", "Ga", "P", "Ga", "P", "Ga", "P", "P", "P", "Ga", "P", "Ga", "Ga", "Ga", "Ga", "Ga", "P", "P", "P", "Ga", "P", "Ga", "P", "Ga", "P", "Ga", "P", "Ga", "P", "Ga", "P", "Ga", "P", "Ga", "P", "Ga", "P", "Ga", "P", "Ga", "P", "Ga", "P", "Ga", "P", "Ga", "P", "Ga", "P", "Ga", "P", "Ga", "P", "Ga", "P", "Ga", "P", "Ga", "P", "Ga", "P", "P", "P", "P", "Ga", "Ga", "Ga", "Ga", "Ga", "Ga", "P", "P", "P", "P", "P", "Ga", "P", "Ga", "Ga", "Ga", "P", "P", "P", "La", "La", "La", "Ga", "Pb", "La", "Pb", "Pb", "Pb", "Pb", "Pb", "La", "La", "Pb", "Pb", "Pb", "Pb", "Pb", "Pb", "La", "La", "Pb", "Pb"], "cartesian_positions_angstrom": [[-0.386, 3.815, -17.97], [-2.573, 9.606, -17.546], [1.604, 6.396, -17.867], [-4.799, 6.949, -17.194], [-1.337, 6.677, -16.326], [-3.512, 4.055, -16.101], [1.136, 5.542, -15.09], [-4.195, 9.453, -14.5], [-0.675, 3.024, -14.538], [-5.984, 6.518, -14.104], [-2.278, 7.329, -13.672], [-3.614, 5.371, -13.58], [0.204, 6.538, -12.64], [-5.641, 8.072, -11.654], [-3.923, 9.734, -11.599], [-2.036, 8.436, -11.541], [-3.712, 4.076, -11.573], [-1.629, 2.721, -11.538], [0.198, 4.033, -11.461], [-1.878, 6.844, -9.711], [-5.732, 6.782, -9.665], [-3.797, 5.45, -9.652], [1.952, 6.841, -9.588], [-3.846, 10.925, -9.604], [0.046, 5.43, -9.54], [-5.738, 8.158, -7.739], [-1.891, 8.178, -7.737], [-1.919, 2.739, -7.672], [-3.823, 4.105, -7.711], [-3.823, 9.533, -7.708], [0.029, 4.068, -7.658], [-3.845, 5.456, -5.778], [-1.912, 6.82, -5.797], [-7.688, 5.44, -5.78], [-5.77, 6.817, -5.789], [0.014, 5.459, -5.759], [-1.908, 1.357, -5.768], [-1.927, 8.175, -3.854], [-3.854, 4.088, -3.854], [-5.781, 8.175, -3.854], [-3.854, 9.538, -3.854], [-1.927, 2.725, -3.854], [0.0, 4.088, -3.854], [-3.854, 5.45, -1.927], [-1.927, 6.812, -1.927], [-7.708, 5.45, -1.927], [-5.781, 6.812, -1.927], [0.0, 5.45, -1.927], [-1.927, 1.362, -1.927], [-1.927, 8.175, 0.0], [-3.854, 4.088, 0.0], [-5.781, 8.175, 0.0], [-3.854, 9.538, 0.0], [-1.927, 2.725, 0.0], [0.0, 4.088, 0.0], [-3.854, 5.45, 1.927], [-1.927, 6.812, 1.927], [-7.708, 5.45, 1.927], [-5.781, 6.812, 1.927], [0.0, 5.45, 1.927], [-1.927, 1.362, 1.927], [-1.927, 8.175, 3.854], [-3.854, 4.088, 3.854], [-5.781, 8.175, 3.854], [-3.854, 9.538, 3.854], [-1.927, 2.725, 3.854], [0.0, 4.088, 3.854], [-3.856, 5.446, 5.772], [-1.932, 6.809, 5.77], [-7.711, 5.456, 5.779], [-5.779, 6.816, 5.78], [0.001, 5.455, 5.765], [-1.926, 1.368, 5.786], [-3.855, 4.066, 7.674], [0.003, 4.099, 7.678], [-3.853, 9.55, 7.71], [-1.94, 8.177, 7.69], [-5.781, 8.186, 7.703], [-1.913, 2.722, 7.73], [-3.868, 5.414, 9.591], [-0.003, 5.492, 9.57], [-3.839, 10.928, 9.628], [-1.966, 6.796, 9.593], [-5.755, 6.816, 9.627], [1.937, 6.82, 9.675], [-0.004, 4.166, 11.457], [-3.871, 4.065, 11.492], [-5.818, 8.271, 11.478], [-3.814, 9.59, 11.608], [-1.88, 8.067, 11.567], [-1.902, 2.787, 11.597], [3.752, 5.712, 13.475], [-1.925, 6.636, 13.48], [-6.034, 7.224, 13.606], [-1.947, 1.775, 13.804], [-4.254, 4.786, 14.183], [0.201, 4.755, 14.233], [-3.786, 8.428, 14.581], [-2.279, 3.198, 15.899], [-1.053, 7.156, 16.284], [0.341, 1.318, 16.302], [2.219, 4.106, 17.033], [-4.106, 6.729, 17.868], [-2.251, 9.523, 17.968], [-0.617, 4.184, 18.322], [1.459, 6.935, 18.463], [-1.466, 6.932, 20.3], [2.583, 4.066, 20.387], [-3.483, 4.26, 20.276], [0.599, 1.401, 20.156], [1.556, 6.907, 22.002], [-2.349, 9.644, 22.251], [-0.408, 4.124, 21.992], [-4.269, 6.905, 22.363], [-3.254, 4.08, 23.951], [0.422, 1.475, 24.105], [-1.269, 6.769, 23.974], [2.304, 4.264, 24.058]]}}], "notes_on_the_results": {"notes": ["in its cell the two crystals have mixed, so the interface isn't abrupt: the barrier there is that of the mixed layer found, and not of the contact's own crystal and face, and the interface energy includes the heat of that reaction, as far as this thin cell and short search let it go", "the search could add or remove atoms at the chemical potentials given, as if from a reservoir, and the interface energy includes what that gained; had the two crystals been their only source, with pure elements left over, the same cells would give 1.14 J/m², or less if those elements reacted in turn"]}, "run_times": ["structure search with the learned potential PET-MAD (118 atoms): 463 s on 16 vCPUs (AMD EPYC).", "r²SCAN relaxation in our DFT code (118 atoms): 132 s on 16 vCPUs (AMD EPYC).", "r²SCAN single point in our DFT code (118 atoms): 712 s on 16 vCPUs (AMD EPYC)."]}